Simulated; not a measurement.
{"subject": "Diffusion of one Ru adatom on Cu(111) with Zn in a quarter of its top layer", "series": ["Adatoms on Cu(111) with Zn in a quarter of its top layer, in which the adatom changes", "Ru adatoms on Cu(111), with a solute in a quarter of its top layer, in which the solute changes"], "substrate": "The cell has Cu₆₀Zn₄ and one adatom, in 10.07 × 10.07 Å at 60°, and is 21.7 Å high. It was cut from the fcc crystal (a = 3.561 Å in r²SCAN+rVV10), with close-packed rows along x, and its lowest 32 atoms are held. The added element's arrangement is a chosen model, p(2×2), and wasn't compared with others, such as mixed, clustered or misfitted ones. The clean slab was relaxed in each semilocal method, also from one random shake, which found nothing lower by over 0.02 eV. No other reconstruction was tried, whatever the real face does.", "method": {"r²SCAN+rVV10": "Plane-wave PAW in the DFT code, with a cutoff of 450 eV (the middle of a smooth one), 3 × 3 k-points centred on Γ, Gaussian smearing of 0.15 eV extrapolated to zero, and a dipole correction. Spin is collinear, with a free moment. Each site and saddle is converged to 0.03 eV/Å on DFT's own forces, and each saddle's DFT curvature along its path is negative or nearly zero, unless a doubt says otherwise. Forces had an SCF tolerance of 1e-6 eV an atom, which is looser than the default. Each energy had the default, and the program's search for lower electronic states.", "PBEsol": "Converged in the same way at its own lattice constant (+0.1%), with a cutoff of 420 eV. Its points began at r²SCAN+rVV10's, and it had no search of its own for other sites or paths.", "RPBE": "Converged in the same way at its own lattice constant (+3.2%), with a cutoff of 420 eV. Its points began at r²SCAN+rVV10's, and it had no search of its own for other sites or paths.", "search": "The learned potential PET-MAD-S v1.6.0 and then PET-OMat-S v1.0.0, corrected to this case's 22 r²SCAN+rVV10 points, proposed the structures. From 10 unlike places it found 2 sites and traced 2 paths between sites, and 6 exchanges with one surface atom, of which DFT followed the lowest if it came within about 0.6 eV of the hops. Every energy here is DFT's, but which sites a saddle joins, and the stability of each point in other directions, rest on that corrected potential. An exchange that DFT didn't follow can still end far below the adatom's lowest site.", "left_out": "The energies have no zero-point or thermal part, and no spin–orbit coupling. The cell is neutral, and the surface has no defects but those named."}, "known_errors": ["No measurement on a strained, capped, alloyed or partly covered metal was compared. Against 87 measured barriers on flat faces, mostly of metals, r²SCAN+rVV10's median error is 26% (0.08 eV), more often too high than too low, which misses our mark of 20%. Between cases that share an adatom or a substrate and differ by over 0.1 eV, it has the right order in 169 of 186 pairs, with a mean error of 47% of the mean difference. The measurements have errors too, and those of different laboratories sometimes differ severalfold. On the 67 that all three have, the median errors are 25% in r²SCAN+rVV10, 26% in PBEsol and 19% in RPBE.", "Against 26 measured adsorption energies of metal atoms, nearly all on metals, r²SCAN+rVV10's median error is 26% (0.53 eV; always guessing the measured median gives 15%), and it binds too strongly in 21. That misses our mark of 10%.", "A harder search from other starts, begun on another potential, was made for 24 random cases of this sort. It changed none of 31 barriers by over 0.03 eV, and 2 more had a value in only one of the searches. Rearranged structures are only met by chance, and it met one over 0.1 eV below the usual search's lowest in 1 of those cases. In one its lowest site was 1.6 eV (20%) higher.", "In 15 random cases on flat metals, two more layers with a finer k-mesh and more vacuum changed barriers by a mean of 0.01 eV (2% of their mean size) and at most 0.03 eV, and adsorption energies by a mean of 0.04 eV (1% or less of their mean size) and at most 0.14 eV. In 1 case the larger cell gave no barrier. In one more the two cells' lowest sites were unlike structures, 2.8 eV apart.", "In 11 random cases on flat metals, a wider cell changed barriers by a mean of 0.01 eV (3% of their mean size) and at most 0.07 eV, and adsorption energies by a mean of 0.04 eV (1% of their mean size) and at most 0.11 eV. In one more the two cells' lowest sites were unlike structures, 1.1 eV apart."], "meanings": "An adsorption energy is from the clean slab and the free atom, and is negative where the atom binds. A barrier for hopping is the highest saddle on the lowest route that was found from the adatom's lowest site to a copy of it, less that site's energy. A structure counts as rearranged, and not as a site, if an atom of the slab has left its place, or if the adatom lies over 2 Å below where it would touch the slab from above (by covalent radii).", "energies_eV": {"barrier for hopping, in the easiest direction": {"r²SCAN+rVV10": 0.19, "PBEsol": 0.189, "RPBE": 0.166}, "adsorption energy": {"r²SCAN+rVV10": -3.592, "PBEsol": -4.234, "RPBE": -2.978}}, "agreement_between_methods": ["The barrier for hopping spans 0.024 eV among these 3 methods, or 13% of their mean size.", "The adsorption energy spans 1.256 eV among these 3 methods, or 35% of their mean size.", "They agree on the sign of each energy that more than one of them gives."], "rates_per_second": {"about": "At 25, 100, 250 and 400 °C, for crossing one copy of that saddle from the site that its barrier counts from, by transition-state theory with no tunnelling or recrossing. Every method takes r²SCAN+rVV10's prefactors, which treat the adatom alone, on a held slab, as a quantum harmonic oscillator. The prefactors haven't been checked against measurements, and an error of 0.1 eV in a barrier changes a rate 49-fold at 25 °C and 5.6-fold at 400 °C.", "hopping, in the easiest direction": {"prefactor": "1.9e12, 1.9e12, 1.9e12, 1.9e12 (from vibrations of 1.8, 3.2 and 5.2 THz at the site, and 3.0 and 5.1 THz across the saddle)", "note": "The barrier is under 3 kT from 400 °C in RPBE. The motion is then no longer by separate hops, and the rate is only a scale.", "r²SCAN+rVV10": "1.2e9, 5.2e9, 2.8e10, 7.2e10", "PBEsol": "1.2e9, 5.4e9, 2.9e10, 7.3e10", "RPBE": "3.0e9, 1.1e10, 4.8e10, 1.1e11", "fastest_over_slowest": "2.5, 2.1, 1.7, 1.5"}}, "routes_in_r²SCAN+rVV10": {"barrier for hopping, in the easiest direction": "Routes of this height span the whole plane. On the corrected potential one of them has 3 moves, of 0.8, 2.4 and 2.4 Å, and advances by (-2.5, -4.4) Å."}, "sites_and_saddles_in_r²SCAN+rVV10": {"lowest site": {"place": "0.2 Å from a bridge", "nearest_neighbours_A": "2 Cu at 2.38, 1 Cu at 2.59", "height_over_the_clean_slab's_outermost_atom_A": 1.7, "most_displaced_atom_of_the_slab": "Zn, by 0.20 Å", "adatom's_Bader_charge_e": 0.01, "adatom's_Hirshfeld_moment_muB": 2.32, "cell's_moment_muB": 1.77, "change_in_the_work_function_eV": -0.54, "atoms_around_the_adatom_A": "Ru 0.00 0.00 0.00; Cu -0.47 1.32 -1.93; Cu 0.91 -1.07 -1.93; Cu -1.64 -0.95 -1.76; Zn 2.02 1.17 -1.52; Zn -2.94 1.21 -1.67; Zn -0.42 -3.16 -1.67; Cu 0.84 3.42 -1.84; Cu 3.38 -0.98 -1.84; Cu 0.84 0.48 -3.89"}, "saddle of the hop": {"energy_over_the_lowest_site_eV": 0.19, "place": "0.4 Å from an hcp hollow (above an atom of the second layer)", "nearest_neighbours_A": "1 Cu at 2.36, 1 Zn at 2.44, 1 Cu at 2.53", "height_over_the_clean_slab's_outermost_atom_A": 1.75, "most_displaced_atom_of_the_slab": "Cu, by 0.17 Å", "adatom's_Bader_charge_e": 0.0, "adatom's_Hirshfeld_moment_muB": 2.3, "cell's_moment_muB": 1.75, "change_in_the_work_function_eV": -0.55, "adatom's_rough_share_of_the_motion_along_the_path": 0.79, "atoms_around_the_adatom_A": "Ru 0.00 0.00 0.00; Cu -0.20 -1.22 -2.01; Zn 1.15 1.16 -1.82; Cu -1.40 1.07 -1.82; Cu 2.29 -1.07 -1.78; Cu -2.68 -1.10 -1.86; Cu -0.17 3.28 -1.88; Cu -0.17 0.35 -3.94; Cu 1.11 -3.30 -1.89; Zn -1.44 -3.30 -1.74"}, "other site 1": {"energy_over_the_lowest_site_eV": 0.015, "place": "a bridge", "nearest_neighbours_A": "2 Cu at 2.39, 1 Cu at 2.64, 1 Zn at 2.72", "height_over_the_clean_slab's_outermost_atom_A": 1.72, "most_displaced_atom_of_the_slab": "Zn, by 0.18 Å", "adatom's_Bader_charge_e": 0.0, "adatom's_Hirshfeld_moment_muB": 2.33, "cell's_moment_muB": 1.8, "change_in_the_work_function_eV": -0.55, "atoms_around_the_adatom_A": "Ru 0.00 0.00 0.00; Cu 0.81 1.13 -1.94; Cu -0.57 -1.26 -1.94; Cu -1.72 0.99 -1.75; Zn 1.93 -1.12 -1.55; Zn -3.04 -1.16 -1.70; Zn -0.52 3.22 -1.70; Cu 3.28 1.03 -1.86; Cu 0.75 -3.36 -1.86; Cu -0.51 0.29 -3.92"}}, "clean_surface": {"work_function_eV": {"r²SCAN+rVV10": 4.82, "PBEsol": 4.79, "RPBE": 4.43}, "top_layer's_d_band_centre_from_the_Fermi_level_eV": {"r²SCAN+rVV10": {"Cu": -2.75, "Zn": -7.2}}}, "free_atom": {"moment_muB": {"r²SCAN+rVV10": 4.0, "PBEsol": 4.0, "RPBE": 4.0}}, "run_times": ["r²SCAN+rVV10 relaxation of a bulk metal in the DFT code (1 atoms): 8 s on 8 vCPUs (AMD EPYC).", "r²SCAN+rVV10 relaxation of a clean slab (64 atoms): 281 s on 16 vCPUs (AMD EPYC).", "search for sites and paths on the learned potential PET-MAD-S v1.6.0 (65 atoms): 397 s on 8 vCPUs (Intel Xeon).", "r²SCAN+rVV10 single points that steer the search in the DFT code, 8 runs (65 atoms): 66 to 332 s each on 16 vCPUs (AMD EPYC, AMD EPYC 9755, Intel Xeon, Intel Xeon 6975P-C).", "search for sites and paths on the learned potential PET-OMat-S v1.0.0, corrected to the DFT points so far, 3 runs (65 atoms): 87 to 306 s each on 8 vCPUs (AMD EPYC).", "r²SCAN+rVV10 points that settle a minimum, and its search for lower states, in the DFT code, 2 runs (65 atoms): 346 to 351 s each on 16 vCPUs (AMD EPYC, Intel Xeon).", "r²SCAN+rVV10 points that settle a saddle, and its search for lower states, in the DFT code (65 atoms): 493 s on 16 vCPUs (AMD EPYC).", "r²SCAN+rVV10 single point of a clean slab, with the search for lower states, in the DFT code (64 atoms): 391 s on 16 vCPUs (AMD EPYC).", "r²SCAN+rVV10 states of a free atom in the DFT code (1 atoms): 40 s on 8 vCPUs (AMD EPYC).", "r²SCAN+rVV10 single points for the adatom's vibrations in the DFT code, 2 runs (65 atoms): 422 to 580 s each on 16 vCPUs (AMD EPYC).", "PBEsol relaxation of a bulk metal in the DFT code (1 atoms): 7 s on 8 vCPUs (AMD EPYC).", "PBEsol relaxation of a clean slab, 2 runs (64 atoms): 31 to 281 s each on 16 vCPUs (AMD EPYC).", "PBEsol single point of a clean slab, with the search for lower states, in the DFT code (64 atoms): 220 s on 16 vCPUs (Intel Xeon).", "PBEsol states of a free atom in the DFT code (1 atoms): 14 s on 8 vCPUs (AMD EPYC).", "PBEsol points that settle a minimum, and its search for lower states, in the DFT code, 2 runs (65 atoms): 231 to 537 s each on 16 vCPUs (AMD EPYC, Intel Xeon).", "PBEsol points that settle a saddle, and its search for lower states, in the DFT code (65 atoms): 354 s on 16 vCPUs (AMD EPYC).", "RPBE relaxation of a bulk metal in the DFT code (1 atoms): 6 s on 8 vCPUs (AMD EPYC).", "RPBE relaxation of a clean slab, 2 runs (64 atoms): 24 to 179 s each on 16 vCPUs (AMD EPYC).", "RPBE single point of a clean slab, with the search for lower states, in the DFT code (64 atoms): 260 s on 16 vCPUs (AMD EPYC).", "RPBE states of a free atom in the DFT code (1 atoms): 16 s on 8 vCPUs (AMD EPYC).", "RPBE points that settle a minimum, and its search for lower states, in the DFT code, 2 runs (65 atoms): 287 to 499 s each on 16 vCPUs (AMD EPYC, Intel Xeon).", "RPBE points that settle a saddle, and its search for lower states, in the DFT code (65 atoms): 377 s on 16 vCPUs (Intel Xeon)."]}